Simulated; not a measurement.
{"formula": "TaNb2W2Mo4", "space_group": "C2/m", "property": "relaxed structure and formation energy", "method": {"name": "r²SCAN", "program": "dft", "known_error": "On alloys and other crystals with few anions or none in our tests, it missed measured formation enthalpies by 0.05 eV per atom and volumes by 1.5% on average. Its competing phases and elements may have used any of our builds. Put on one zero, their energies agreed within 0.13 meV per atom in nine of ten, but about one magnetic run in fifty ended in another state."}, "notes": ["A learned potential took the relaxation's first steps, and DFT finished it. No distortion of lower symmetry was looked for, except any that an order of spins or orbitals brings, so the crystal may be unstable against one.", "The values with spin–orbit coupling rest on a further run, with no atom moved. All the others leave it out.", "The hull is built from a list of measured and predicted phases of these elements, in the same method. Most of those were relaxed by a learned potential and then loosely by DFT, which in a few left the potential's cell as it was.", "In our tests the cohesive energies of 22 transition metals missed by 0.4 eV per atom on average, and a compound carries its elements' errors in proportion.", "The states at the Fermi level are averaged over about 0.1 eV.", "A label such as Mo1 counts that element's sites, in the structure's order.", "The formation energy is relative to bcc Ta, bcc Nb, bcc W and bcc Mo.", "Our list of phases has no other structure of this formula, so none was compared."], "values": {"formation_energy_eV_per_atom": -0.072, "energy_above_hull_meV_per_atom": 62, "cohesive_energy_eV_per_atom": 6.66, "band_gap_eV": 0.0, "states_at_fermi_level_per_eV_per_atom": 0.47, "unenhanced_sommerfeld_coefficient_mJ_per_K2_per_mol_of_atoms": 1.11, "density_g_per_cm3": 12.6, "volume_Å3_per_atom": 16.37, "magnetic_order": "none", "formation_energy_with_spin_orbit_eV_per_atom": -0.068, "band_gap_with_spin_orbit_eV": 0.0, "states_at_fermi_level_with_spin_orbit_per_eV_per_atom": 0.47, "dimensions_of_bonding": 3, "is_polar": false, "nearest_neighbours_Å": {"Mo–Mo": 2.69, "W–Mo": 2.7, "Nb–Nb": 2.76, "Ta–Nb": 2.79}, "neighbours": {"Ta": "4 Nb at 2.79 Å, 6 Mo (4 at 2.79 and 2 at 3.23 Å), 2 Ta at 3.20 Å and 2 W at 3.22 Å", "Nb": "4 Nb (2 at 2.76 and 2 at 3.20 Å), 2 Ta at 2.79 Å, 5 Mo (2 at 2.79, 2 at 3.23 and 1 at 3.24 Å) and 3 W (2 at 2.80 and 1 at 3.22 Å)", "W": "7 Mo (6 at 2.70 to 2.79 and 1 at 3.15 Å), 3 Nb (2 at 2.80 and 1 at 3.22 Å), 3 W (1 at 3.14 and 2 at 3.20 Å) and 1 Ta at 3.22 Å", "Mo1": "7 Mo (4 at 2.69 to 2.78 and 3 at 3.15 to 3.20 Å), 3 Nb (2 at 2.79 and 1 at 3.23 Å), 3 W (2 at 2.79 and 1 at 3.15 Å) and 1 Ta at 3.23 Å", "Mo2": "4 W (2 at 2.70 and 2 at 2.77 Å), 6 Mo (2 at 2.78, 2 at 3.15 and 2 at 3.20 Å), 2 Ta at 2.79 Å and 2 Nb at 3.23 and 3.24 Å"}, "lowest_mixture_of_other_formulas": [{"formula": "Nb3W2Mo3", "space_group": "Immm", "share_of_atoms": 0.356, "formation_energy_eV_per_atom": -0.117, "structure_is_by_analogy": true}, {"formula": "NbWMo2", "space_group": "Fm-3m", "share_of_atoms": 0.356, "formation_energy_eV_per_atom": -0.107, "structure_is_from": "OQMD"}, {"formula": "Ta3W2Mo3", "space_group": "Immm", "share_of_atoms": 0.178, "formation_energy_eV_per_atom": -0.181, "structure_is_by_analogy": true}, {"formula": "Ta2Mo3", "space_group": "I4/mmm", "share_of_atoms": 0.111, "formation_energy_eV_per_atom": -0.199, "structure_is_from": "Alexandria"}], "energy_above_that_mixture_meV_per_atom": 62}, "structure": {"cell": {"a": 13.646, "b": 3.195, "c": 7.13, "beta": 108.58}, "sites": [["Ta", "2a", 0, 0, 0], ["Nb", "4i", 0.3323, 0, 0.9986], ["W", "4i", 0.1096, 0, 0.6611], ["Mo", "4i", 0.2229, 0, 0.3397], ["Mo", "4i", 0.4435, 0, 0.6609]], "relaxed_in": "r²SCAN", "before_relaxation": {"source": "a calculated one from the Alexandria database", "space_group": "C2/m", "cell": {"a": 13.679, "b": 3.216, "c": 7.16, "beta": 108.56}, "sites": [["Ta", "2a", 0, 0, 0], ["Nb", "4i", 0.3324, 0, 0.9987], ["W", "4i", 0.1097, 0, 0.661], ["Mo", "4i", 0.2229, 0, 0.3396], ["Mo", "4i", 0.4435, 0, 0.6611]]}}, "notes_on_the_results": {"notes": ["No lower state came from starting with parallel or opposed spins."]}, "run_times": {"relaxation_and_ground_state": ["The learned potential PET-MAD, first guess at the structure, which DFT may not use (9 atoms): 17 s on 4 vCPUs (AMD EPYC).", "r²SCAN single point, 5 runs (9 atoms): from 10 s (240 k-points, light settings) to 17 s (80 k-points, spin-polarised) on 4 vCPUs (AMD EPYC), summing to 64 s.", "r²SCAN single point, 9 runs: from 8 s (9 atoms, 225 k-points, spin-polarised, light settings) to 31 s (18 atoms, 144 k-points, spin-polarised, light settings) on 16 vCPUs (AMD EPYC), summing to 2.3 min.", "r²SCAN relaxation, 2 runs (9 atoms, 6 steps): 13 s (288 k-points) and 19 s (648 k-points) on 16 vCPUs (AMD EPYC).", "r²SCAN single point with band energies (9 atoms, 405 k-points, bands at 424 k-points): 14 s on 16 vCPUs (AMD EPYC).", "r²SCAN single point with density of states (9 atoms, 135 k-points, 1,080-point k-mesh for the density of states): 8 s on 16 vCPUs (AMD EPYC).", "r²SCAN+SOC single point with density of states (9 atoms, 135 k-points, 1,080-point k-mesh for the density of states): 30 s on 16 vCPUs (AMD EPYC).", "Together these used 64 vCPU-minutes."]}}